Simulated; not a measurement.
{"formula": "Sr2Zn3As2O2", "space_group": "I4/mmm", "property": "electric field gradients and quadrupole couplings", "method": {"name": "r²SCAN", "program": "dft", "known_error": "In our tests on 74 crystals, 83 quadrupole couplings of various elements lay typically 10% from the measured ones, and within 25% four times in five, though small ones can be far off."}, "notes": ["The gradients are for atoms at rest. Vzz is the tensor's principal value of largest size. A coupling is the size of eQVzz/h, for the isotope's tabulated quadrupole moment Q (Stone, IAEA, INDC(NDS)-0833, 2021). A site's number counts its element's sites in the structure's order.", "The remaining notes are on the crystal's structure and ground state.", "The gap of an oxide of Zn, Cd, In or tetravalent Sn in r²SCAN is often half the real one."], "values": {"sites": {"Sr": {"Vzz_1e21_V_per_m2": 1.58, "asymmetry": 0.0, "isotope": "87Sr", "quadrupole_coupling_size_MHz": 11.6, "highest_NQR_line_MHz": 1.94}, "Zn1": {"Vzz_1e21_V_per_m2": 14.7, "asymmetry": 0.0, "isotope": "67Zn", "quadrupole_coupling_size_MHz": 43.3, "highest_NQR_line_MHz": 13.0}, "Zn2": {"Vzz_1e21_V_per_m2": -0.99, "asymmetry": 0.0, "isotope": "67Zn", "quadrupole_coupling_size_MHz": 2.92, "highest_NQR_line_MHz": 0.877}, "As": {"Vzz_1e21_V_per_m2": 2.19, "asymmetry": 0.0, "Vzz_axis": "along c", "isotope": "75As", "quadrupole_coupling_size_MHz": 16.5, "highest_NQR_line_MHz": 8.25}, "O": {"Vzz_1e21_V_per_m2": 6.15, "asymmetry": 0.54, "isotope": "17O", "quadrupole_coupling_size_MHz": 3.81, "highest_NQR_line_MHz": 1.09}}}, "structure": {"cell": {"a": 4.081, "c": 18.977}, "sites": [["Sr", "4e", 0, 0, 0.4153], ["Zn", "2a", 0, 0, 0], ["Zn", "4d", 0, 0.5, 0.25], ["As", "4e", 0, 0, 0.1693], ["O", "4c", 0, 0.5, 0]], "relaxed_in": "r²SCAN", "starting_structure": "a calculated one from the Materials Project"}, "ground_state": {"method": "r²SCAN", "program": "dft", "energy_above_hull_meV_per_atom": 0, "magnetic_order": "none"}, "notes_on_the_results": {"notes": ["By Löwdin's projections, As's p orbital along the axis of Vzz holds 1.49 electrons, and the two across it 1.48 each on average. These counts move charge from anions to cations, so they compare only between sites with like neighbours, and to about 0.03 electron. In our tests an imbalance of under 0.2 electron followed the gradient poorly."]}, "run_times": {"this_property": ["r²SCAN single point with electric field gradients (9 atoms, 243 k-points): 9 s on 4 vCPUs (AMD EPYC).", "r²SCAN single point (9 atoms, 243 k-points): 10 s on 4 vCPUs (AMD EPYC).", "Together these used 76 vCPU-seconds."]}}